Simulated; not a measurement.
{"formula": "BaClF", "space_group": "P4/nmm", "property": "relaxed structure and ground state", "method": {"name": "RPBE", "program": "dft", "in_general": "The crystal is relaxed with density functional theory in a plane-wave PAW code, using RPBE, a GGA functional, with spin. DFT starts from a learned potential's guess (PET-MAD or PET-OMat) where that lies near the starting structure, and from the starting structure too where the guess goes far. A few collinear magnetic orders are tried wherever a moment survives, and the relaxation keeps the starting symmetry unless such an order lowers it. All this is at 0 K, for perfectly ordered crystals, without zero-point energy, spin–orbit coupling, a Hubbard U or long-range dispersion forces."}, "structure": {"origin_choice": 2, "cell": {"a": 4.521, "c": 7.495}, "sites": [["Ba", "2c", 0.25, 0.25, 0.2027], ["Cl", "2c", 0.25, 0.25, 0.6464], ["F", "2a", 0.75, 0.25, 0]], "relaxed_in": "RPBE", "starting_structure": "a measured one from the Crystallography Open Database", "before_relaxation": {"space_group": "P4/nmm", "origin_choice": 2, "cell": {"a": 4.394, "c": 7.225}, "sites": [["Ba", "2c", 0.25, 0.25, 0.2049], ["Cl", "2c", 0.25, 0.25, 0.6472], ["F", "2a", 0.75, 0.25, 0]]}}, "values": {"volume_Å3_per_atom": 25.53, "density_g_per_cm3": 4.16, "formation_energy_eV_per_atom": -3.191, "band_gap_eV": 5.66, "least_direct_gap_eV": 5.66, "magnetic_order": "none"}, "measured": ["Measured at an unlisted temperature: a = 4.394 Å and c = 7.225 Å (Sauvage, Acta Crystallographica B, 1974; COD 9013891). The relaxed volume is 9.8% larger. In the measured cell, the relaxed fractional coordinates put every atom within 0.02 Å of its measured place."], "notes_on_the_results": {"notes": ["Relaxed BaClF: space group P4/nmm, 6 atoms in the primitive cell, 25.53 Å³ per atom, 4.16 g/cm³", "Neighbours: Ba has 4 F at 2.72 Å and 5 Cl (1 at 3.33 and 4 at 3.39 Å). Cl has 5 Ba (1 at 3.33 and 4 at 3.39 Å). F has 4 Ba at 2.72 Å.", "Formation energy: −3.191 eV per atom, from bcc Ba (space group Im-3m), Cl₂ molecules and F₂ molecules.", "Magnetism: no moments survive from a start with parallel spins.", "Band gap (RPBE): 5.66 eV, direct, at Γ."]}, "run_times": {"this_calculation": ["RPBE single point, 2 runs (6 atoms): 2 s (256 k-points) and 3 s (64 k-points, spin-polarised) on 4 vCPUs (AMD EPYC).", "RPBE relaxation (6 atoms, 64 k-points, 7 steps): 11 s on 4 vCPUs (AMD EPYC).", "RPBE single point with band energies, 2 runs (6 atoms, 75 k-points): 1 s (bands at 3 k-points) and 3 s (bands at 63 k-points) on 4 vCPUs (AMD EPYC).", "Together these used 80 vCPU-seconds."]}}